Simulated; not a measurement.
{"material": "amorphous SiO₂/largely crystalline HfO₂ with an oxide layer of 75% In and 25% Ho", "family": "dipole layers between amorphous silica and largely crystalline hafnia", "design": {"dopant": "Ho", "codopant": "In", "share": 75}, "added_cations_1e14_per_cm2": {"Ho": 1.81, "In": 5.44}, "method": "Learned potentials made this structure. NEP89 quenched the two films, and PET-MAD relaxed them, and then, with every mass set to 25 u, melted the middle of the stack at 5000 K, held it at 3200 K for 4.5 ps, cooled it to 1400 K in 9 ps and then to 100 K, and relaxed it. r²SCAN in our DFT code at 500 eV (PAW, Γ point, dipole correction) then relaxed it for up to 12 steps, towards 0.12 eV/Å. Atoms tagged 0 stayed where the potentials put them, and those tagged 2 moved as one body. The undoped stacks' and crystalline oxides' values were calculated beforehand in our DFT code, with the same PAW files. A threshold shift is the vacuum step of a blank, which is the same stack with a layer of HfO₂, less this stack's. The learned potential is poor for open 4f shells, so it melted Y in place of Ho, and only the DFT relaxation tells the two apart. There Ho is trivalent, with its 4f electrons held in the core, so their levels are left out of the gap.", "check_against_measurements": "This method missed its check: for six elements, differences between mean shifts were 0.32 V off, where 0.25 was allowed and predicting no change gives 0.44. That supports a large change's direction, and not its size. The other quantities are unchecked. No measured shift was compared for Ho. No measured shift was compared for In.", "limits": "There is no silicon channel, gate metal or fixed charge, and the layer was put at the interface by hand. The potentials have no explicit long-range electrostatics. PET-MAD's energies favour large dipoles more than r²SCAN's do, so it probably exaggerates differences between layers. The slab's free faces can set its gap. The melt's height is fixed by an assumed volume for each oxide, which the added thickness mostly repeats.", "note": "This is one small glass. Its step scatters from glass to glass by 0.6 to 1.2 V, depending on the layer, so only the mean of many is a prediction. A state's shares are as our DFT code divides it among the atoms, and another division would give other shares.", "caution": "Some of these results are doubtful; see the notes after them.", "zero_of_the_shifts": "The blank only adds HfO₂ to HfO₂, which should shift nothing, yet its vacuum step lies 0.26 ± 0.05 V from that of the stack with no layer, for an unknown cause. So the zero of these shifts is unsure by about that much, and those from the blank were mostly more negative than the measured ones. This layer's mean shift is negative from the blank and positive from the stack with no layer, so the calculation doesn't show which way it moves a threshold.", "threshold_shift_of_all_cells_V": {"mean": -0.193, "standard_error": 0.067, "cells": 126, "mean_from_the_stack_with_no_layer": 0.059}, "r2SCAN": {"vacuum_step_hafnia_less_silica_eV": -1.743, "slab_gap_eV": 2.629, "highest_filled_state_shares": {"Si": 0.03, "O": 0.95, "Hf": 0.0, "In": 0.02, "Ho": 0.0}, "lowest_empty_state_shares": {"Si": 0.05, "O": 0.56, "Hf": 0.04, "In": 0.33, "Ho": 0.02}, "threshold_shift_V": -0.17, "largest_force_left_eV_per_angstrom": 0.113, "dopants": {"Ho": {"effective_coordination_number": 4.34, "oxygen_bond_angstrom": 2.215, "share_of_its_oxygens_on_Si": 0.62, "share_of_its_oxygens_on_Hf": 0.25}, "In": {"effective_coordination_number": 4.43, "oxygen_bond_angstrom": 2.108, "share_of_its_oxygens_on_Si": 0.62, "share_of_its_oxygens_on_Hf": 0.42}}, "Si_O_Si_bridges": 39, "oxygens_on_one_Si": 18, "O_O_bonds": 0}, "structure_from_the_learned_potentials": {"cell_angstrom": [10.5, 10.5, 29.0], "elements": "Si Si O O O O Si Si O Si Si Si O O Si O O O O O Si Si Si O Si Si O O Si Si O Si O O O O O Si Si O O O O O O O O O O O Si O Si O O O Si O O O Si O O O O O O O O Si Si O O O O O O O O Hf Hf O Hf Hf O O Hf O O Hf Hf O O O Hf O O O O O O O Hf O O Hf Hf Hf Hf O O Hf Hf O O O Hf Hf O O O O O O Hf O O Hf Hf O O O O Hf O O Hf O O O Hf O Hf O O In O O O Ho Ho O O In In O O In O O O In O In", "tags": "01010001011101111101010101100000111011110001101110110101101000011001101012222211222222211221121212121111111222211221222111212212121221111122111111111111111111111111", "positions_angstrom": [[0.085, 1.847, 6.209], [1.034, 8.102, 9.191], [5.733, 1.923, 8.871], [2.177, 4.583, 11.502], [9.48, 2.924, 5.578], [9.494, 8.159, 6.149], [8.336, 3.964, 6.205], [1.447, 6.455, 15.228], [6.788, 7.422, 5.919], [5.261, 9.83, 15.037], [6.829, 1.222, 9.876], [2.479, 9.425, 11.585], [6.843, 3.628, 5.63], [7.552, 3.84, 11.677], [4.759, 7.442, 11.114], [4.052, 10.156, 16.171], [4.594, 5.781, 11.065], [9.407, 8.999, 16.535], [8.656, 5.58, 6.1], [8.092, 10.024, 12.34], [0.212, 9.227, 6.5], [3.686, 4.381, 11.121], [4.4, 2.756, 8.476], [9.843, 1.989, 13.084], [8.275, 7.118, 6.581], [8.843, 7.069, 9.584], [3.307, 0.178, 10.995], [4.267, 8.167, 5.138], [3.259, 9.254, 5.888], [3.869, 7.798, 8.256], [1.657, 8.867, 5.776], [5.261, 3.991, 5.891], [0.534, 7.737, 14.809], [8.174, 5.727, 10.106], [0.994, 5.978, 16.72], [4.216, 2.88, 5.266], [6.172, 8.095, 11.667], [4.636, 6.645, 14.984], [8.802, 4.567, 11.025], [3.756, 3.459, 9.769], [1.594, 2.156, 5.66], [10.28, 0.24, 6.013], [2.362, 7.375, 8.684], [4.764, 7.927, 9.569], [1.312, 8.946, 10.531], [8.092, 7.309, 8.201], [6.436, 1.62, 11.385], [1.557, 9.912, 12.825], [6.774, 10.076, 9.943], [3.715, 9.208, 7.458], [0.095, 9.209, 15.434], [8.606, 8.297, 10.585], [5.203, 6.975, 5.817], [9.772, 5.151, 12.154], [8.313, 3.641, 7.785], [8.332, 1.575, 9.32], [7.353, 9.154, 11.165], [0.012, 2.103, 7.81], [10.441, 6.937, 9.389], [4.516, 6.73, 7.256], [3.172, 1.799, 5.937], [5.078, 5.465, 5.191], [3.427, 1.845, 7.548], [2.441, 1.949, 15.74], [9.745, 3.59, 10.022], [3.462, 0.288, 5.38], [4.916, 3.97, 7.503], [5.209, 5.964, 13.675], [5.309, 8.164, 15.027], [9.313, 2.744, 8.679], [2.6, 0.481, 16.388], [0.502, 9.185, 8.118], [0.523, 9.521, 20.085], [4.396, 4.23, 22.05], [1.919, 2.475, 23.807], [4.728, 5.98, 23.861], [9.978, 2.473, 23.862], [1.919, 5.977, 23.808], [8.2, 0.614, 18.284], [9.832, 6.088, 18.03], [3.285, 9.477, 22.334], [7.168, 9.478, 23.806], [5.873, 7.726, 23.436], [0.622, 4.222, 23.437], [4.396, 0.728, 22.05], [1.868, 7.728, 21.849], [0.621, 7.723, 23.436], [2.958, 5.905, 20.128], [8.142, 6.066, 16.222], [0.624, 0.723, 23.437], [8.536, 9.476, 22.334], [8.427, 4.39, 18.267], [5.782, 5.938, 19.527], [9.648, 0.724, 22.049], [4.461, 2.48, 18.626], [7.118, 7.723, 21.849], [1.444, 9.909, 16.05], [1.919, 9.475, 23.807], [0.458, 5.827, 19.684], [7.17, 5.978, 23.809], [4.911, 0.197, 13.768], [3.042, 9.532, 20.123], [7.016, 4.293, 19.76], [5.736, 2.552, 20.111], [3.09, 4.093, 18.017], [1.746, 7.709, 19.715], [1.634, 4.169, 19.71], [3.284, 5.979, 22.335], [5.871, 0.726, 23.437], [4.727, 9.476, 23.861], [7.166, 2.475, 23.806], [4.4, 9.46, 18.506], [9.588, 9.484, 18.614], [9.979, 5.974, 23.859], [1.868, 4.226, 21.851], [5.877, 8.175, 17.872], [8.535, 2.473, 22.335], [8.535, 5.974, 22.334], [4.725, 2.48, 23.862], [8.253, 9.453, 20.21], [3.037, 2.447, 20.122], [6.802, 10.086, 15.541], [9.646, 4.222, 22.05], [8.257, 2.475, 20.108], [3.285, 2.478, 22.334], [7.118, 0.725, 21.85], [0.469, 2.478, 19.995], [5.87, 4.227, 23.438], [9.439, 2.35, 18.391], [7.115, 4.228, 21.851], [6.833, 3.314, 14.669], [1.868, 0.728, 21.849], [9.646, 7.725, 22.047], [6.931, 7.667, 19.743], [0.368, 7.872, 18.275], [5.928, 3.729, 17.858], [6.874, 0.688, 19.777], [5.422, 0.771, 18.274], [4.397, 7.728, 22.048], [9.978, 9.474, 23.861], [1.554, 0.74, 19.755], [8.181, 5.977, 20.282], [7.297, 4.232, 16.411], [8.384, 7.642, 18.339], [3.488, 8.144, 11.874], [6.154, 4.324, 12.977], [0.197, 0.723, 18.173], [9.801, 10.218, 14.482], [0.387, 3.826, 17.909], [8.211, 1.388, 14.559], [0.665, 3.786, 12.719], [1.335, 4.912, 14.553], [5.137, 5.789, 16.287], [4.226, 5.987, 18.179], [10.135, 10.495, 12.45], [8.679, 2.646, 16.386], [3.014, 6.844, 15.093], [4.588, 1.273, 12.066], [5.726, 9.427, 20.037], [4.386, 3.396, 12.292], [2.86, 0.712, 18.035], [7.406, 8.108, 16.375], [3.179, 7.794, 18.229], [1.703, 3.798, 16.348]]}, "structure_after_r2SCAN": {"cell_angstrom": [10.5, 10.5, 29.0], "elements": "Si Si O O O O Si Si O Si Si Si O O Si O O O O O Si Si Si O Si Si O O Si Si O Si O O O O O Si Si O O O O O O O O O O O Si O Si O O O Si O O O Si O O O O O O O O Si Si O O O O O O O O Hf Hf O Hf Hf O O Hf O O Hf Hf O O O Hf O O O O O O O Hf O O Hf Hf Hf Hf O O Hf Hf O O O Hf Hf O O O O O O Hf O O Hf Hf O O O O Hf O O Hf O O O Hf O Hf O O In O O O Ho Ho O O In In O O In O O O In O In", "tags": "01010001011101111101010101100000111011110001101110110101101000011001101012222211222222211221121212121111111222211221222111212212121221111122111111111111111111111111", "positions_angstrom": [[0.085, 1.847, 6.209], [1.042, 8.111, 9.192], [5.733, 1.923, 8.871], [2.214, 4.43, 11.608], [9.48, 2.924, 5.578], [9.494, 8.159, 6.149], [8.336, 3.964, 6.205], [1.602, 6.258, 15.306], [6.788, 7.422, 5.919], [5.421, 9.633, 15.09], [6.827, 1.234, 9.887], [2.484, 9.354, 11.637], [6.843, 3.628, 5.63], [7.653, 3.777, 11.654], [4.762, 7.391, 11.123], [4.22, 9.948, 16.235], [4.582, 5.737, 11.12], [9.603, 8.772, 16.626], [8.656, 5.58, 6.1], [8.088, 9.982, 12.386], [0.212, 9.227, 6.5], [3.723, 4.303, 11.181], [4.4, 2.756, 8.476], [9.907, 1.859, 13.218], [8.275, 7.118, 6.581], [8.849, 7.081, 9.586], [3.305, 0.139, 11.112], [4.267, 8.167, 5.138], [3.259, 9.254, 5.888], [3.869, 7.798, 8.256], [1.657, 8.867, 5.776], [5.261, 3.991, 5.891], [0.728, 7.557, 14.87], [8.222, 5.744, 10.164], [1.128, 5.77, 16.788], [4.216, 2.88, 5.266], [6.17, 8.065, 11.671], [4.818, 6.435, 15.061], [8.878, 4.558, 11.026], [3.78, 3.45, 9.786], [1.594, 2.156, 5.66], [10.28, 0.24, 6.013], [2.362, 7.375, 8.684], [4.75, 7.894, 9.583], [1.337, 8.948, 10.534], [8.092, 7.309, 8.201], [6.451, 1.626, 11.409], [1.556, 9.763, 12.895], [6.758, 10.086, 9.985], [3.715, 9.208, 7.458], [0.245, 9.023, 15.479], [8.602, 8.319, 10.576], [5.203, 6.975, 5.817], [9.848, 5.087, 12.187], [8.313, 3.641, 7.785], [8.33, 1.582, 9.332], [7.344, 9.144, 11.188], [0.012, 2.103, 7.81], [10.447, 6.952, 9.402], [4.516, 6.73, 7.256], [3.172, 1.799, 5.937], [5.078, 5.465, 5.191], [3.427, 1.845, 7.548], [2.666, 1.758, 15.851], [9.788, 3.599, 9.996], [3.462, 0.288, 5.38], [4.916, 3.97, 7.503], [5.36, 5.754, 13.746], [5.452, 7.969, 15.079], [9.313, 2.744, 8.679], [2.774, 0.272, 16.464], [0.502, 9.185, 8.118], [0.688, 9.305, 20.179], [4.557, 4.001, 22.139], [2.08, 2.246, 23.896], [4.889, 5.751, 23.95], [10.139, 2.244, 23.951], [2.08, 5.748, 23.897], [8.361, 0.395, 18.38], [9.982, 5.89, 18.091], [3.446, 9.248, 22.423], [7.329, 9.249, 23.895], [6.034, 7.497, 23.525], [0.782, 3.993, 23.526], [4.556, 0.499, 22.14], [2.029, 7.498, 21.938], [0.782, 7.494, 23.525], [3.119, 5.68, 20.228], [8.348, 5.866, 16.296], [0.785, 0.494, 23.526], [8.697, 9.247, 22.423], [8.605, 4.191, 18.339], [5.948, 5.726, 19.609], [9.809, 0.495, 22.138], [4.641, 2.28, 18.712], [7.279, 7.494, 21.938], [1.585, 9.753, 16.084], [2.08, 9.246, 23.896], [0.621, 5.58, 19.734], [7.331, 5.75, 23.898], [5.091, 0.038, 13.834], [3.209, 9.309, 20.215], [7.193, 4.085, 19.842], [5.895, 2.358, 20.2], [3.274, 3.901, 18.089], [1.917, 7.481, 19.805], [1.797, 3.941, 19.787], [3.445, 5.75, 22.424], [6.032, 0.497, 23.526], [4.888, 9.247, 23.95], [7.327, 2.246, 23.895], [4.564, 9.246, 18.6], [9.765, 9.268, 18.706], [10.14, 5.745, 23.948], [2.029, 3.997, 21.94], [6.05, 7.972, 17.953], [8.696, 2.244, 22.424], [8.696, 5.745, 22.423], [4.886, 2.25, 23.952], [8.418, 9.226, 20.298], [3.202, 2.22, 20.194], [6.956, 9.886, 15.612], [9.807, 3.993, 22.14], [8.418, 2.264, 20.185], [3.446, 2.249, 22.423], [7.279, 0.496, 21.939], [0.625, 2.264, 20.094], [6.031, 3.998, 23.527], [9.603, 2.135, 18.466], [7.276, 3.999, 21.94], [6.997, 3.132, 14.724], [2.029, 0.499, 21.938], [9.807, 7.496, 22.136], [7.097, 7.455, 19.831], [0.538, 7.652, 18.384], [6.108, 3.519, 17.934], [7.036, 0.474, 19.864], [5.578, 0.563, 18.38], [4.558, 7.499, 22.137], [10.139, 9.245, 23.95], [1.716, 0.522, 19.844], [8.345, 5.76, 20.371], [7.455, 4.056, 16.475], [8.545, 7.429, 18.422], [3.493, 8.076, 11.904], [6.273, 4.106, 13.008], [0.359, 0.508, 18.269], [9.87, 9.993, 14.55], [0.588, 3.552, 17.96], [8.31, 1.208, 14.671], [0.677, 3.688, 12.796], [1.448, 4.733, 14.606], [5.378, 5.598, 16.359], [4.411, 5.775, 18.236], [10.147, 10.374, 12.52], [8.797, 2.428, 16.474], [3.193, 6.58, 15.236], [4.664, 1.153, 12.154], [5.885, 9.206, 20.131], [4.451, 3.305, 12.325], [3.011, 0.443, 18.115], [7.579, 7.911, 16.451], [3.352, 7.571, 18.326], [1.902, 3.607, 16.402]]}, "notes_on_the_results": {"known_limit": "Where our DFT code holds a lanthanide's 4f shell in the core, it uses pslibrary's PAW files with an added f projector. That projector was set by agreement with VASP, so a repeat in VASP isn't wholly independent. "}, "run_times": ["melt and quench of 2 cells with the learned potential PET-MAD, 64 runs (164 atoms): 1,989 to 6,169 s each on 4 vCPUs (AMD EPYC, Intel Xeon).", "r²SCAN relaxation in our DFT code, 128 runs (164 atoms): 141 to 1,187 s each on 16 vCPUs (AMD EPYC, Intel Xeon).", "HSE06 single point in our DFT code, 4 runs (164 atoms): 423 to 1,317 s each on 16 vCPUs (AMD EPYC, Intel Xeon)."]}